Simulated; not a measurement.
{"formula": "Tl3Hg2ZnF9", "space_group": "P-3m1", "property": "refractive index and optical absorption", "method": {"name": "r²SCAN by independent particles, moved to HSE06's gap, without excitons, local fields, phonons or spin–orbit coupling", "program": "dft", "known_error": "In our tests on 54 crystals with direct gaps over 1.2 eV, it missed the refractive index measured below the gap by 3% on average, while Abbe numbers were about a quarter too high, and absorption near the edge was often only half the measured."}, "notes": ["If p, d or f levels of Tl and Hg form a band edge, spin–orbit coupling mixes them, which can brighten a weak or forbidden transition, though not one that parity forbids, and can shrink the spread between polarisations.", "The onsets rest on HSE06's gap, which is too narrow in such halides, and leave out excitons, which lower a real edge and so take back part of that error. In our tests on five, that gap lay from 1.5 eV under the measured edge of absorption to 0.3 above it.", "In our tests on five halides of Tl or Pb, HSE06's gap with the coupling was 0.4 to 1.0 eV narrower than the measured one.", "The remaining notes are on the crystal's structure and ground state.", "Without spin–orbit coupling, the gap in r²SCAN of a halide of Tl or Pb is typically about 10% too narrow."], "caution": "Some of these results are doubtful; see the notes after them.", "values": {"refractive_index_at_long_wavelengths": 1.81, "electronic_permittivity": 3.27, "refractive_index_at_589_nm": 1.84, "refractive_index_at_589_nm_by_polarisation": {"across c": 1.84, "along c": 1.85}, "birefringence_at_long_wavelengths": 0.001, "birefringence_at_589_nm": 0.002, "abbe_number": 32, "onset_of_direct_absorption_at_1_per_μm_eV": 4.93, "onset_above_band_gap_eV": 0.71, "onset_of_direct_absorption_at_10_per_μm_eV": 5.41, "direct_absorption_at_589_nm_per_μm": 0, "efficiency_of_an_ideal_solar_cell_0.5_μm_thick_by_direct_absorption_percent": 0.0}, "structure": {"cell": {"a": 6.206, "c": 7.53}, "sites": [["Tl", "1a", 0, 0, 0], ["Tl", "2d", "1/3", "2/3", 0.3202], ["Hg", "2d", "1/3", "2/3", 0.8116], ["Zn", "1b", 0, 0, 0.5], ["F", "3e", 0.5, 0, 0], ["F", "6i", 0.1528, 0.8472, 0.655]], "relaxed_in": "r²SCAN", "starting_structure": "a calculated one from the Alexandria database"}, "ground_state": {"method": "r²SCAN", "program": "dft", "energy_above_hull_meV_per_atom": 23, "magnetic_order": "none"}, "notes_on_the_results": {"notes": ["Every transition is moved up by 1.38 eV, which makes the least direct gap 4.27 eV, as in HSE06. The band gap in HSE06 is 4.22 eV, and without phonons nothing is absorbed between the two.", "The transition across r²SCAN's least direct gap, at A, is forbidden or nearly so: its Kane energy 2|p|²/m is under 0.01 eV. The first transition at that point whose mean Kane energy is 1 eV or more lies 1.87 eV higher.", "Direct absorption that is under 1 per μm, but can still matter in a thick piece, begins at the least direct gap of 4.27 eV.", "Some polarisation reaches 1 per μm at 4.88 eV, and at 5.16 eV all of them do, a spread of 0.28 eV. By axis, it is first reached at 4.88 eV across c and 5.16 eV along c. In between, the strongest absorption falls back to 1.8 per μm, at 5.14 eV.", "Up to 11 eV, the mean ε₂, smoothed by 0.1 eV, has peaks of 3.5 at 6.2 eV and 5.6 at 9.5 eV.", "Spin–orbit coupling, which is left out, narrows the least direct gap by 0.11 eV, and may move the onsets by as much."]}, "run_times": {"this_property": ["HSE06 single point with band energies (15 atoms, 36 k-points, bands at 2 k-points): 35 s on 16 vCPUs (Intel Xeon).", "r²SCAN single point with independent-particle optics (15 atoms, 100 k-points, 129 bands, k·p interpolation between the k-points): 91 s on 4 vCPUs (Intel Xeon).", "r²SCAN single point with independent-particle optics (15 atoms, 100 k-points, 1 k-point for the optics, 26 empty bands): 22 s on 4 vCPUs (Intel Xeon).", "Together these used 17 vCPU-minutes."]}}